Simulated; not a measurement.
{"formula": "UNpNiOs", "space_group": "F-43m", "property": "relaxed structure and formation energy", "method": {"name": "r²SCAN", "program": "dft", "known_error": "On compounds of Pa to Cm in our tests, with or without rVV10, it missed over 50 measured formation enthalpies by 0.07 to 0.08 eV per atom and 147 volumes by 2.2% on average."}, "notes": ["A learned potential took the relaxation's first steps, and DFT finished it. No distortion of lower symmetry was looked for, except any that an order of spins or orbitals brings, so the crystal may be unstable against one.", "The values with spin–orbit coupling rest on a further run, with no atom moved and the spins started along c. All the others leave it out. With Pa to Cm we haven't tested the coupling's effect on the formation energy against measurement, and it can differ much between functionals and between programs.", "The hull is built from a list of measured and predicted phases of these elements, in the same method. Most of those were relaxed by a learned potential and then loosely by DFT, which in a few left the potential's cell as it was.", "In our tests the cohesive energies of 22 transition metals missed by 0.4 eV per atom on average, and a compound carries its elements' errors in proportion.", "In our tests the cohesive energies of Th to Cm missed by up to 1 eV per atom.", "The states at the Fermi level are averaged over about 0.1 eV.", "Our list of phases has no other structure of this formula, so none was compared.", "A partly filled 5f shell has several states in r²SCAN, and a calculation can end in one that is up to 0.1 eV per atom above the lowest, with another gap and another ranking of the magnetic orders. In our tests, r²SCAN's volumes for metals with moments on uranium, plutonium or americium ran from 6% too small to 15% too large.", "The moments on uranium and neptunium are the spins alone, without the orbital moment, which opposes the spin and is usually as large or larger. The real moments on uranium and neptunium, and their order, may be quite different, and in many such metals they vanish.", "Uranium and neptunium have no stable isotopes, so this crystal is radioactive.", "DFT can miss strong correlation in the 5f bands of uranium and neptunium, so the real states at the Fermi level may be quite different.", "r²SCAN can give a metal moments that are too large, or that the real one lacks, and can choose the wrong order."], "values": {"formation_energy_eV_per_atom": -0.277, "energy_above_hull_meV_per_atom": 0, "cohesive_energy_eV_per_atom": 5.93, "band_gap_eV": 0.0, "states_at_fermi_level_per_eV_per_atom": 0.66, "unenhanced_sommerfeld_coefficient_mJ_per_K2_per_mol_of_atoms": 1.57, "density_g_per_cm3": 18.64, "volume_Å3_per_atom": 16.13, "magnetic_order": "antiferromagnetic", "kind_of_order_is_decided_in_this_method": true, "net_moment_μB_per_formula_unit": 0.0, "formation_energy_with_spin_orbit_eV_per_atom": -0.287, "band_gap_with_spin_orbit_eV": 0.0, "states_at_fermi_level_with_spin_orbit_per_eV_per_atom": 0.6, "dimensions_of_bonding": 3, "is_polar": false, "nearest_neighbours_Å": {"Np–Ni": 2.76, "U–Np": 2.76, "U–Os": 2.76}, "neighbours": {"U": "4 Np at 2.76 Å, 4 Os at 2.76 Å and 6 Ni at 3.18 Å", "Np": "4 U at 2.76 Å, 4 Ni at 2.76 Å and 6 Os at 3.18 Å", "Ni": "4 Np at 2.76 Å, 4 Os at 2.76 Å and 6 U at 3.18 Å", "Os": "4 U at 2.76 Å, 4 Ni at 2.76 Å and 6 Np at 3.18 Å"}, "lowest_mixture_of_other_formulas": [{"formula": "U2Os", "space_group": "C2/m", "share_of_atoms": 0.375, "formation_energy_eV_per_atom": -0.222, "structure_is_by_analogy": true}, {"formula": "NpNi", "space_group": "Fd-3m", "share_of_atoms": 0.25, "formation_energy_eV_per_atom": -0.272, "structure_is_from": "Alexandria"}, {"formula": "NpNi2", "space_group": "Fd-3m", "share_of_atoms": 0.188, "formation_energy_eV_per_atom": -0.307, "structure_is_from": "the Materials Project"}, {"formula": "NpOs2", "space_group": "P6_3/mmc", "share_of_atoms": 0.188, "formation_energy_eV_per_atom": -0.197, "structure_is_by_analogy": true}], "energy_above_that_mixture_meV_per_atom": -31}, "structure": {"cell": {"a": 6.366}, "sites": [["U", "4a", 0, 0, 0], ["Np", "4c", 0.25, 0.25, 0.25], ["Ni", "4b", 0.5, 0.5, 0.5], ["Os", "4d", 0.75, 0.75, 0.75]], "relaxed_in": "r²SCAN", "before_relaxation": {"source": "a calculated one from the Open Quantum Materials Database", "space_group": "F-43m", "cell": {"a": 6.401}, "sites": [["U", "4a", 0, 0, 0], ["Np", "4c", 0.25, 0.25, 0.25], ["Ni", "4b", 0.5, 0.5, 0.5], ["Os", "4d", 0.75, 0.75, 0.75]]}}, "notes_on_the_results": {"notes": ["The formation energy is relative to α-U, α-Np, ferromagnetic fcc Ni and hcp Os.", "The NpOs₂ in the mixture lies 14 meV per atom below a measured form, which is in space group Fd-3m (COD 1522345)."]}, "run_times": {"relaxation_and_ground_state": ["The learned potential PET-OMat, first guess at the structure, which DFT may not use (4 atoms): 9 s on 4 vCPUs (Intel Xeon).", "r²SCAN single point, 7 runs: from 12 s (4 atoms, 5×5×5 k-mesh, spin-polarised) to 4.0 min (16 atoms, 128 k-points, spin-polarised, light settings) on 4 vCPUs (Intel Xeon), summing to 9.6 min.", "r²SCAN single point (8 atoms, 1,728 k-points, spin-polarised): 51 s on 16 vCPUs (AMD EPYC).", "r²SCAN relaxation (4 atoms, 8×8×8 k-mesh, spin-polarised, 4 steps): 80 s on 4 vCPUs (Intel Xeon).", "r²SCAN relaxation, 3 runs (spin-polarised): from 67 s (8 atoms, 256 k-points, 5 steps) to 1.7 min (4 atoms, 15×15×15 k-mesh, 4 steps) on 16 vCPUs (Intel Xeon), summing to 4.4 min.", "r²SCAN single point with band energies (8 atoms, 1,728 k-points, bands at 180 k-points, spin-polarised): 1.7 min on 16 vCPUs (Intel Xeon).", "r²SCAN single point with density of states (8 atoms, 196 k-points, 1,568-point k-mesh for the density of states, spin-polarised): 40 s on 16 vCPUs (Intel Xeon).", "r²SCAN+SOC single point with density of states (8 atoms, 196 k-points, 1,568-point k-mesh for the density of states): 3.0 min on 16 vCPUs (AMD EPYC).", "Together these used 3.6 vCPU-hours."]}}